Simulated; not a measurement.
{"formula": "RhPtZn6", "space_group": "Fmmm", "property": "relaxed structure and formation energy", "method": {"name": "r²SCAN", "program": "dft", "known_error": "On alloys and other crystals with few anions or none in our tests, it missed measured formation enthalpies by 0.05 eV per atom and volumes by 1.5% on average. Its competing phases and elements may have used any of our builds. Put on one zero, their energies agreed within 0.13 meV per atom in nine of ten, but about one magnetic run in fifty ended in another state."}, "notes": ["A learned potential took the relaxation's first steps, and DFT finished it. No distortion of lower symmetry was looked for, except any that an order of spins or orbitals brings, so the crystal may be unstable against one.", "The values with spin–orbit coupling rest on a further run, with no atom moved. All the others leave it out.", "The hull is built from a list of measured and predicted phases of these elements, in the same method. Most of those were relaxed by a learned potential and then loosely by DFT, which in a few left the potential's cell as it was.", "In our tests the cohesive energies of 22 transition metals missed by 0.4 eV per atom on average, and a compound carries its elements' errors in proportion.", "The states at the Fermi level are averaged over about 0.1 eV.", "A label such as Zn1 counts that element's sites, in the structure's order.", "The formation energy is relative to fcc Rh, fcc Pt and hcp Zn.", "Our list of phases has no other structure of this formula, so none was compared."], "values": {"formation_energy_eV_per_atom": -0.315, "energy_above_hull_meV_per_atom": 98, "cohesive_energy_eV_per_atom": 2.81, "band_gap_eV": 0.0, "states_at_fermi_level_per_eV_per_atom": 0.32, "unenhanced_sommerfeld_coefficient_mJ_per_K2_per_mol_of_atoms": 0.75, "density_g_per_cm3": 10.28, "volume_Å3_per_atom": 13.94, "magnetic_order": "none", "formation_energy_with_spin_orbit_eV_per_atom": -0.306, "band_gap_with_spin_orbit_eV": 0.0, "states_at_fermi_level_with_spin_orbit_per_eV_per_atom": 0.32, "dimensions_of_bonding": 3, "is_polar": false, "nearest_neighbours_Å": {"Zn–Zn": 2.59, "Rh–Zn": 2.65, "Pt–Zn": 2.66}, "neighbours": {"Rh": "10 Zn (2 at 2.65 and 8 at 2.66 Å) and 2 Pt at 2.86 Å [cuboctahedron]", "Pt": "10 Zn (8 at 2.66 and 2 at 2.69 Å) and 2 Rh at 2.86 Å [cuboctahedron]", "Zn1": "1 Rh at 2.65 Å, 10 Zn (4 at 2.68, 4 at 2.71 and 2 at 2.86 Å) and 1 Pt at 2.69 Å [cuboctahedron]", "Zn2": "8 Zn at 2.59 to 2.86 Å, 2 Rh at 2.66 Å and 2 Pt at 2.66 Å [cuboctahedron]"}, "lowest_mixture_of_other_formulas": [{"formula": "PtZn3", "space_group": "I4/mmm", "share_of_atoms": 0.5, "formation_energy_eV_per_atom": -0.441, "structure_is_from": "the Materials Project"}, {"formula": "RhZn3", "space_group": "I4/mmm", "share_of_atoms": 0.5, "formation_energy_eV_per_atom": -0.386, "structure_is_from": "Alexandria"}], "energy_above_that_mixture_meV_per_atom": 98}, "structure": {"cell": {"a": 5.711, "b": 7.317, "c": 10.676}, "sites": [["Rh", "4a", 0, 0, 0], ["Pt", "4b", 0, 0, 0.5], ["Zn", "8i", 0, 0, 0.2478], ["Zn", "16j", 0.25, 0.25, 0.1212]], "relaxed_in": "r²SCAN", "before_relaxation": {"source": "a calculated one from the Alexandria database", "space_group": "Fmmm", "cell": {"a": 5.762, "b": 7.543, "c": 10.7}, "sites": [["Rh", "4a", 0, 0, 0], ["Pt", "4b", 0, 0, 0.5], ["Zn", "8i", 0, 0, 0.248], ["Zn", "16j", 0.25, 0.25, 0.1216]]}}, "notes_on_the_results": {"notes": ["No lower state came from starting with parallel or opposed spins."]}, "run_times": {"relaxation_and_ground_state": ["The learned potential PET-MAD, first guess at the structure, which DFT may not use (8 atoms): 11 s on 4 vCPUs (AMD EPYC).", "r²SCAN single point, 6 runs (8 atoms): from 13 s (288 k-points, light settings) to 35 s (972 k-points) on 4 vCPUs (Intel Xeon), summing to 2.4 min.", "r²SCAN single point, 4 runs (16 atoms, 144 k-points, spin-polarised, light settings): 7 to 32 s each on 16 vCPUs, summing to 60 s.", "r²SCAN relaxation (8 atoms, 360 k-points, 5 steps): 10 s on 16 vCPUs (Intel Xeon).", "r²SCAN single point with band energies (8 atoms, 384 k-points, bands at 304 k-points): 18 s on 16 vCPUs (Intel Xeon).", "r²SCAN single point with density of states (8 atoms, 189 k-points, 1,512-point k-mesh for the density of states): 29 s on 4 vCPUs (Intel Xeon).", "r²SCAN+SOC single point with density of states (8 atoms, 189 k-points, 1,512-point k-mesh for the density of states): 15 s on 16 vCPUs (AMD EPYC).", "Together these used 40 vCPU-minutes."]}}